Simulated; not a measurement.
{"formula": "C9H11N3O4", "space_group": "P2_1", "property": "relaxed structure and formation energy", "method": {"name": "r²SCAN+rVV10", "program": "dft", "known_error": "On molecular and organic crystals with hydrogen in our tests, none with a Hubbard U, it put 14 formation energies 0.1 eV per atom below their measured enthalpies, and made volumes 5% too small, on average. Its competing phases and elements may have used any of our builds. Put on one zero, their energies agreed within 0.13 meV per atom in nine of ten, but about one magnetic run in fifty ended in another state."}, "notes": ["The hull is built from a list of measured and predicted phases of these elements, in the same method. Most of those were relaxed by a learned potential and then loosely by DFT, which in a few left the potential's cell as it was.", "The formation energy leaves out zero-point energy, which matters with so much hydrogen, and in our tests those of compounds rich in N–H bonds lay 0.06 to 0.19 eV per atom below their measured enthalpies.", "The cohesive energy is relative to free atoms, and not to free molecules.", "An organic compound can lie far above the hull and still keep, since its bonds change only over high barriers.", "The groups are judged by their atoms' distances, and leave out bonds to metals.", "A label such as C1 counts that element's sites, in the structure's order.", "The formation energy is relative to graphite, H₂ molecules, O₂ molecules and N₂ molecules.", "Our list of phases has no other structure of this formula, so none was compared.", "In a crystal of molecules, the gap in r²SCAN+rVV10 was typically 35 to 45% narrower than by G₀W₀ in our tests."], "values": {"formation_energy_eV_per_atom": -0.404, "energy_above_hull_meV_per_atom": 163, "cohesive_energy_eV_per_atom": 4.88, "band_gap_eV": 2.04, "gap_is_direct": false, "least_direct_gap_eV": 2.39, "density_g_per_cm3": 1.59, "volume_Å3_per_atom": 8.69, "magnetic_order": "none", "covalent_groups_of_non_metals_per_formula_unit": {"C4H3O4": 1, "C5H8N3": 1}, "dimensions_of_bonding": 0, "is_polar": true, "nearest_neighbours_Å": {"H–N": 1.01, "H–O": 1.04, "C–H": 1.08, "C–O": 1.23, "C–N": 1.34}, "neighbours": {"C1 and C3": "2 O at 1.23 to 1.31 Å (123 to 124° apart) and 1 C at 1.48 to 1.49 Å", "C2, C7, C8 and C9": "1 H at 1.08 Å and 2 C at 1.33 to 1.48 Å (C–C–C 118 to 124°)", "C4": "1 H at 1.09 Å and 2 C at 1.33 and 1.49 Å (C–C–C 120°)", "C5 and C6": "2 N at 1.34 to 1.36 Å and 1 C at 1.38 to 1.40 Å", "H1": "1 O at 1.04 Å, facing 1 O at 1.47 Å (O–H···O 178°)", "H2, H5, H8, H9 and H10": "1 C at 1.08 to 1.09 Å", "H3": "1 N at 1.01 Å, facing 1 O at 2.11 Å (N–H···O 140°)", "H4 and H7": "1 N at 1.02 Å, facing 1 O at 1.81 to 1.96 Å (N–H···O 159 to 171°)", "H6": "1 N at 1.05 Å, facing 1 O at 1.67 Å (N–H···O 162°)", "H11": "1 N at 1.01 Å, facing 1 N at 2.02 Å (N–H···N 167°)", "O1": "1 H at 1.04 Å and 1 C at 1.31 Å", "O2, O3 and O4": "1 C at 1.23 to 1.27 Å", "N1 and N3": "2 H at 1.01 to 1.02 Å (115 to 119° apart) and 1 C at 1.34 to 1.36 Å", "N2": "1 H at 1.05 Å and 2 C at 1.36 Å (C–N–C 124°)"}, "lowest_mixture_of_other_formulas": [{"formula": "NH4CH2O2N", "space_group": "Ibam", "share_of_atoms": 0.407, "formation_energy_eV_per_atom": -0.731, "structure_is_from": "the Materials Project"}, {"formula": "(NH4)2CO3·H2O", "space_group": "Pnma", "share_of_atoms": 0.315, "formation_energy_eV_per_atom": -0.855, "structure_is_from": "OQMD"}, {"formula": "C", "share_of_atoms": 0.278}], "energy_above_that_mixture_meV_per_atom": 163}, "structure": {"cell": {"a": 3.611, "b": 13.386, "c": 9.903, "beta": 101.5}, "sites": [["C", "2a", 0.0019, -0.0033, 0.268], ["C", "2a", -0.0213, 0.3465, 0.5886], ["C", "2a", 0.0208, 0.2885, 0.4656], ["C", "2a", 0.0682, 0.4427, 0.6074], ["C", "2a", 0.2869, 0, 0.8686], ["C", "2a", 0.3673, 0.1619, 0.9726], ["C", "2a", 0.3958, 0.0352, 0.751], ["C", "2a", 0.5073, 0.6356, 0.253], ["C", "2a", 0.5218, 0.7, 0.1449], ["H", "2a", 0.0589, 0.6539, 0.6132], ["H", "2a", 0.1335, 0.8073, 0.3327], ["H", "2a", 0.0682, 0.8908, 0.9693], ["H", "2a", 0.066, 0.8675, 0.7988], ["H", "2a", 0.1788, 0.4851, 0.5306], ["H", "2a", 0.2013, 0.031, 0.0617], ["H", "2a", 0.2576, 0.1823, 0.1649], ["H", "2a", 0.4178, 0.6632, 0.3443], ["H", "2a", 0.41, 0.9842, 0.6675], ["H", "2a", 0.4533, 0.7786, 0.149], ["H", "2a", 0.4538, 0.2847, 0.0936], ["O", "2a", 0.0983, 0.6961, 0.5291], ["O", "2a", 0.0707, 0.947, 0.1685], ["O", "2a", -0.0022, 0.0916, 0.2703], ["O", "2a", 0.1558, 0.3228, 0.3709], ["N", "2a", 0.1911, 0.9032, 0.8873], ["N", "2a", 0.2831, 0.0632, 0.9754], ["N", "2a", 0.3271, 0.2168, 0.0818]], "relaxed_in": "r²SCAN+rVV10", "before_relaxation": {"source": "a measured one from the Crystallography Open Database", "space_group": "P2_1", "cell": {"a": 3.783, "b": 13.397, "c": 10.07, "beta": 97.64}, "sites": [["C", "2a", 0.0098, 0, 0.2709], ["C", "2a", 0.015, 0.3495, 0.5925], ["C", "2a", 0.0564, 0.2924, 0.4694], ["C", "2a", 0.0613, 0.4456, 0.6062], ["C", "2a", 0.2773, 0.0013, 0.8689], ["C", "2a", 0.3898, 0.1593, 0.9752], ["C", "2a", 0.3996, 0.0355, 0.7544], ["C", "2a", 0.4851, 0.6329, 0.2479], ["C", "2a", 0.4871, 0.696, 0.1403], ["H", "2a", 0.0079, 0.6694, 0.5895], ["H", "2a", 0.0485, 0.8143, 0.3347], ["H", "2a", 0.056, 0.8931, 0.952], ["H", "2a", 0.067, 0.8751, 0.808], ["H", "2a", 0.1415, 0.4814, 0.5369], ["H", "2a", 0.232, 0.0361, 0.049], ["H", "2a", 0.286, 0.1831, 0.159], ["H", "2a", 0.4029, 0.6568, 0.3249], ["H", "2a", 0.4042, 0.994, 0.6807], ["H", "2a", 0.4084, 0.7615, 0.1443], ["H", "2a", 0.484, 0.2671, 0.096], ["O", "2a", 0.0335, 0.6989, 0.5201], ["O", "2a", 0.0382, 0.9519, 0.168], ["O", "2a", 0.0474, 0.0928, 0.2783], ["O", "2a", 0.164, 0.3284, 0.372], ["N", "2a", 0.1634, 0.9056, 0.8857], ["N", "2a", 0.282, 0.0629, 0.9752], ["N", "2a", 0.362, 0.2136, 0.0846]]}}, "measured": ["Measured at 296 K: a = 3.783 Å, b = 13.397 Å, c = 10.070 Å and β = 97.64° (Acta Crystallographica E, 2006; COD 2210062). The relaxed volume is 7.3% smaller. In the measured cell, the relaxed fractional coordinates put every atom but H within 0.26 Å of its measured place, and every H within 0.35 Å. A measured place of H is often rough, above all where it was found with X-rays, which hardly see H and put it too near the atom that it is bonded to."], "notes_on_the_results": {"notes": ["DFT reaches this structure both by itself and after a learned potential has taken the relaxation's first steps. No distortion of lower symmetry was looked for, except any that an order of spins or orbitals brings, so the crystal may be unstable against one.", "Its volume ends 7% smaller than in the measured structure from which it began. The calculation leaves out thermal and zero-point expansion.", "The strongest bonds, judged by their lengths, form separate C₅H₈N₃ and C₄H₃O₄ groups, and the shortest contact between those is H–O at 1.47 Å. That joins two of one kind of part, and not parts of different kinds. Between atoms other than H it is O–O at 2.51 Å.", "No moments survive from a start with parallel spins.", "The band gap is indirect, from Γ to the zone-boundary point k = (0.5, 0, 0). The least direct gap lies at Γ. Here k is in the reciprocal axes of the conventional cell."]}, "run_times": {"relaxation_and_ground_state": ["The learned potential PET-MAD, first guess at the structure, which DFT may not use (54 atoms): 29 s on 4 vCPUs (Intel Xeon).", "r²SCAN+rVV10 single point, 2 runs (54 atoms, 20 k-points, spin-polarised): 16 to 19 s each on 16 vCPUs (AMD EPYC).", "r²SCAN+rVV10 relaxation, 5 runs (54 atoms): from 10 s (20 k-points, 2 steps) to 44 s (20 k-points, 15 steps) on 16 vCPUs, summing to 1.8 min.", "r²SCAN+rVV10 single point with band energies, 2 runs (54 atoms, 20 k-points): 13 s (bands at 27 k-points) and 26 s (bands at 64 k-points) on 16 vCPUs (AMD EPYC).", "Together these used 50 vCPU-minutes."]}}